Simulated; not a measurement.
{"formula": "NiPdPtCu", "space_group": "I-4m2", "property": "plasma frequency and Fermi velocity", "method": {"name": "r²SCAN", "program": "The DFT code and BoltzTraP2 26.3.1", "known_error": "In our tests on 28 metals, its plasma frequencies missed the measured ones by 13% in the median and were mostly too high, most of all in the magnets Fe and FeSn, at 1.7 and 2.6 times the measured."}, "notes": ["BoltzTraP2 interpolated the bands from 330 irreducible k-points. The sums over the Fermi surface are at 300 K, without spin–orbit coupling. The plasma frequency is Drude's, unscreened. All electrons are taken to have one mean free path λ, which isn't calculated. Correlations that make electrons heavier are left out.", "These are the figures of the magnetic order that is given, and can change much with that order.", "The remaining notes are on the crystal's structure and ground state.", "r²SCAN can give a metal moments that are too large, or that the real one lacks, and can choose the wrong order."], "values": {"plasma_frequency_eV": 5.46, "rms_fermi_velocity_1e5_m_per_s": 4.6, "resistivity_times_mean_free_path_1e-16_ohm_m2": 10.2, "lowest_plasma_frequency_eV": 5.11, "highest_plasma_frequency_eV": 5.62, "resistivity_times_mean_free_path_along_best_axis_1e-16_ohm_m2": 9.32, "resistivity_times_mean_free_path_along_worst_axis_1e-16_ohm_m2": 12.7, "spin_polarisation_of_current_percent": 58}, "structure": {"cell": {"a": 3.881, "c": 7.006}, "sites": [["Ni", "2a", 0, 0, 0], ["Pd", "2c", 0, 0.5, 0.25], ["Pt", "2d", 0, 0.5, 0.75], ["Cu", "2b", 0, 0, 0.5]], "relaxed_in": "r²SCAN", "starting_structure": "a calculated one from the Alexandria database"}, "ground_state": {"method": "r²SCAN", "program": "dft", "energy_above_hull_meV_per_atom": 25, "magnetic_order": "ferromagnetic"}, "notes_on_the_results": {"notes": ["The plasma frequency is 5.62 eV in the ab plane and 5.11 along c, with a root mean square of 5.46.", "The resistivity times λ is 9.32 × 10⁻¹⁶ Ω m² in the ab plane and 12.7 along c, with a harmonic mean of 10.2.", "The mean plasma frequency is 4.86 eV for the majority spin and 2.49 eV for the minority spin, which add in squares. In these sums the two spins have 0.17 and 0.54 states per eV and atom, with root-mean-square velocities of 8.26 and 2.42 × 10⁵ m/s. With one relaxation time, the current's spin polarisation is 58%, in favour of the majority spin.", "The remaining notes are on the crystal's structure and ground state.", "The crystal's relaxation began in space group F-43m with 4 atoms in the primitive cell, and didn't keep that symmetry."]}, "run_times": {"this_property": ["r²SCAN single point with band energies, 3 runs (4 atoms, 3,888 k-points, spin-polarised): from 24 s (bands at 330 k-points) to 45 s (bands at 320 k-points) on 16 vCPUs (Intel Xeon), summing to 97 s.", "BoltzTraP2, band interpolation and Boltzmann transport, 2 runs (4 atoms, 9 bands): 9 s (330 irreducible k-points) and 12 s (163 irreducible k-points) on 4 vCPUs (AMD EPYC).", "Together these used 27 vCPU-minutes."]}}